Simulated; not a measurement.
{"fragment": "PtF3", "formula": "PtF3", "covered_by": "Pt*, 20 in the cell, or 12.7 a nm²", "face": "PtSi(011)", "about": "Part of a network of reactions for the thermal atomic layer deposition of PtSi on itself. The slab was cut from the crystal at rev-vdW-DF2's lattice (a = 5.657, b = 3.626, c = 5.967 Å), and is 8.2 Å thick, with its lowest 50% of atoms held and Si outermost. In rev-vdW-DF2 it had the lowest surface energy of 37 endings of 9 low-index faces that aren't polar, each in its smallest cell, at chemical potentials midway between those of the film's equilibria with its two neighbouring solids. In rev-vdW-DF2's tests of this slab with Cl, CO and an adatom, a finer k-mesh than the energies' moved an energy of adsorption by up to 0.02 eV (1.4%), and more held layers by 0.11 eV (9.7%), where the percentages are of those energies' mean size.", "method": "Plane-wave PAW DFT in our DFT code. rev-vdW-DF2 made the structures and vibrations, from starts that learned potentials proposed, and r²SCAN+rVV10, optB88-vdW and RPBE are single points on those structures. optB88-vdW is close kin to rev-vdW-DF2, so their agreement shows little. RPBE has no dispersion, so it binds large fragments too weakly, to the slab and to each other. A star marks what is adsorbed. Energies are electronic, with no zero-point energy unless they say so. PET-MAD ran with D3 dispersion. The slab is Pt48Si48, with its lowest 48 atoms held, in a cell of 1.58 nm² by 27.5 Å, with a dipole correction. Its k-mesh is 2×2 shifted for structures and 2×2 shifted for energies, which are extrapolated from a Gaussian smearing of 0.2 eV. Each energy had a search for lower electronic states. rev-vdW-DF2's also tested for a magnet, and the other methods have spin only where it found one. In a bond or a structure the slab's atoms are marked (s) and the layer's (l), and z is from the slab's highest atom under the layer alone. Atoms count as bonded within 1.22 times the sum of their covalent radii plus 0.1 Å, and hollows of different stacking aren't told apart. Wavenumbers are with the slab held still, so by the reduced mass the stretch of a bond to one of its atoms is too low, by up to about half where that atom is much the lighter. The layer is held still too, so the stretch of a heavy atom's bond to one of its light atoms can be several times too low. The layer serves as the surface. Its atoms stay near their places in the lowest arrangement found in which all touch the slab, and none of the slab's moves by over about 1.8 Å. Each energy is taken against that layer alone. Whatever the equation names is added to the whole layer. Whether such a layer would form, or last at a process's temperature, isn't tested here.", "the_layer_alone_in_rev-vdW-DF2": {"copies_by_their_bonds": {"Pt to 1 Pt and 2 Si": 8, "Pt to 2 Pt and 2 Si": 4, "Pt to 1 Pt and 1 Si": 4, "Pt to 3 Pt and 2 Si": 4}, "contacts_of_bonding_length_between_copies": {"Pt–Pt": 40}, "it_rebuilds_the_face": "It moves atoms of the slab by up to about 1.8 Å."}, "known_errors": ["Against 9 binding energies of H, O and small molecules on Ru, Rh and Ir, derived from measurements, the mean absolute error was 0.33 eV (29% of the mean size) in rev-vdW-DF2, 0.49 (43%) in r²SCAN+rVV10, 0.33 (29%) in optB88-vdW and 0.29 (25%) in RPBE. In rev-vdW-DF2, all of them were too strong. RPBE's error is mostly that of NH₃ and two alkanes, which it binds too weakly or not at all. In rev-vdW-DF2, 7 differences between them of over 0.2 eV (0.61 on average) were 25% off, and 100% had the right sign. So rev-vdW-DF2 missed our pass mark (0.2 eV and 25%, with differences under 50% off and 85% right in sign). Trends between faces are barely tested. No measured case had a halogen, a precursor or a large ligand, or was on Mo or a compound.", "In all 26 whole reactions that were checked against tabulated enthalpies (of metal halides, carbonyls and RuO₄), all four methods put the way from the gaseous precursor to the film too far uphill, by a mean 1.6 to 1.9 eV a molecule (47% to 57% of the mean size). Their spread doesn't show this error, and how it's shared among the steps is unknown.", "That check is of clean faces. Among spectators only two values were checked, water's binding among O on Ru and CO's barrier to burning among O on Rh (with 0.44 of a layer, against the measured 0.5), and the mean absolute error was 0.18 eV (20% of the mean size) in rev-vdW-DF2, 0.33 (37%) in r²SCAN+rVV10, 0.18 (21%) in optB88-vdW and 0.27 (30%) in RPBE. These are too few for a pass.", "A lower arrangement may exist. A fragment that is no step's reactant has seldom had such a start.", "Of 161 random states and tops on covered faces, a search twice as long from another seed found one lower by over 0.1 eV for 29 (18%), by 1.12 eV at most, and only a higher one for 25. It found one for 1 of the 2 that had none.", "In 14 random cases with no spin in the narrower cells, VASP's r²SCAN+rVV10 gave the saddles' heights over their two ends within 0.008 eV of this program's on average (1.0% of their mean size), and 0.04 eV at worst."], "search": "The learned potential PET-MAD relaxed 112 starts, and then 64 changes to the lowest. Another learned potential relaxed the lowest again, with more starts. DFT relaxed 5 of the proposed structures.", "reaction": "PtF3(g) → PtF3*", "its_energy_eV": {"covered": {"rev-vdW-DF2": -3.98, "r²SCAN+rVV10": -4.49, "optB88-vdW": -4.03, "RPBE": -2.79, "range": "1.70 eV, 44% of their mean size (0.51 eV without RPBE)", "signs": "agree"}, "clean": {"rev-vdW-DF2": -5.25, "r²SCAN+rVV10": -5.74, "optB88-vdW": -5.31, "RPBE": -4.35}}, "rise_from_the_clean_face_eV": {"rev-vdW-DF2": 1.27, "r²SCAN+rVV10": 1.25, "optB88-vdW": 1.28, "RPBE": 1.56, "range": "0.31 eV, 23% of their mean size (0.03 eV without RPBE)", "signs": "agree"}, "in_rev-vdW-DF2": {"bonded": "Pt to 2 Pt; F to 1 Pt (×2)", "bonded_on_the_clean_face": "Pt to 1 Pt and 1 Si; F to 1 Si", "bonds_to_the_slab_Å": {"Pt1–Pt(l)": [2.56, 2.58], "F2–Pt(l)": [2.23], "F3–Pt(l)": [2.09]}, "own_bonds_Å": {"Pt1–F2": 2.0, "Pt1–F4": 1.94}, "bader_charge_e": -1.03, "bader_charges_e": {"Pt1": 0.75, "F2": -0.6, "F3": -0.61, "F4": -0.58}, "work_function_eV": {"the_layer_alone": 5.52, "with_it": 6.1}, "wavenumbers_cm-1": "52 82 92 105 124 146 165 199 281 349 449 550", "structure_Å": "Pt1 0.00 0.00 2.50; F2 1.42 1.41 2.41; F3 1.93 -1.32 3.05; F4 -1.34 -1.35 2.87; Pt(l) -1.70 1.43 1.18; Pt(l) 0.40 -1.16 0.25; Pt(l) 1.81 2.67 0.62; Pt(l) 3.04 -1.64 1.30"}, "doubts": ["Some of these results are doubtful; see the notes after them."], "notes_on_the_results": {"doubts": ["PtF3* moves distant atoms of the slab or the layer by up to 0.89 Å, so its energy may include a change of the face itself.", "In rev-vdW-DF2 4 of 5 starts of PtF3* didn't stay as they were. The lowest of those became PtF* + 2 F*, 3.63 eV below the given state, which may be short-lived.", "In rev-vdW-DF2 1 of 5 starts of PtF3* on the clean face didn't stay as they were. The lowest of those became PtF2* + F*, 1.42 eV below the given state, which may be short-lived.", "The layer itself may not last. In rev-vdW-DF2 a structure of it in which one of the slab's atoms left its site lay 0.66 eV lower, and was set aside."]}, "run_times": ["a search for a fragment's layers with the learned potential PET-MAD (128 atoms): 9,086 s on 16 vCPUs (AMD EPYC).", "anneals by molecular dynamics, and relaxations with a learned potential, and not DFT (116 atoms): 107 s on one shared H100.", "relaxations with a learned potential, and not DFT, 2 runs (116 to 120 atoms): 4 to 21 s each on one shared H100.", "rev-vdW-DF2 relaxation of a slab in our DFT code, 9 runs (116 to 120 atoms): 158 to 1,251 s each on 16 vCPUs (AMD EPYC, Intel Xeon).", "rev-vdW-DF2 single point on a slab in our DFT code, with a search for lower electronic states, 6 runs (116 to 120 atoms): 52 to 681 s each on 16 vCPUs (AMD EPYC, Intel Xeon).", "a search for a fragment's poses with the learned potential PET-MAD (120 atoms): 700 s on 16 vCPUs (AMD EPYC).", "r²SCAN+rVV10 single point on a slab in our DFT code, with a search for lower electronic states, 3 runs (116 to 120 atoms): 208 to 588 s each on 16 vCPUs (AMD EPYC, Intel Xeon).", "optB88-vdW single point on a slab in our DFT code, with a search for lower electronic states, 3 runs (116 to 120 atoms): 57 to 158 s each on 16 vCPUs (AMD EPYC, Intel Xeon).", "RPBE single point on a slab in our DFT code, with a search for lower electronic states, 3 runs (116 to 120 atoms): 47 to 105 s each on 16 vCPUs (AMD EPYC, Intel Xeon).", "rev-vdW-DF2 force constants of an adsorbate by finite differences in our DFT code (120 atoms): 2,310 s on 16 vCPUs (Intel Xeon)."]}